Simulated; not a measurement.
{"formula": "Mn2Ni9Sb", "space_group": "P4/mmm", "property": "magnetic moments under pressure", "method": {"name": "r²SCAN, from cells of slightly less and more volume with the shape and atoms relaxed, at 0 K", "program": "dft", "known_error": "In our tests of r²SCAN on three strongly magnetic metals, the net moment's fall with pressure was within 12% of the measured one in two of them, but three times too small in YFe₂, and in 29 crystals whose d ln m/d ln V was 1 or more, another meta-GGA found no magnetic order in half, and typically differed by a factor of two in the rest."}, "notes": ["The values leave out spin–orbit coupling.", "The remaining notes are on the crystal's structure and ground state.", "r²SCAN can give a metal moments that are too large, or that the real one lacks, and can choose the wrong order."], "structure": {"cell": {"a": 3.613, "c": 10.729}, "sites": [["Mn", "2g", 0, 0, 0.3397], ["Ni", "1c", 0.5, 0.5, 0], ["Ni", "2e", 0, 0.5, 0.5], ["Ni", "2h", 0.5, 0.5, 0.3365], ["Ni", "4i", 0, 0.5, 0.1762], ["Sb", "1a", 0, 0, 0]], "relaxed_in": "r²SCAN", "starting_structure": "a calculated one from the Alexandria database"}, "values": {"log_moment_slope_with_log_volume": 0.77, "hydrostatic_bulk_modulus_GPa": 183}, "ground_state": {"method": "r²SCAN", "program": "dft", "energy_above_hull_meV_per_atom": 15, "magnetic_order": "ferromagnetic"}, "notes_on_the_results": {"notes": ["With 2% less and more volume (steps of 0.02 in ln V), and the shape and atoms relaxed, in the same magnetic order, the pressure changes by +3.85 and −3.48 GPa, which is a bulk modulus of 183 GPa. Each 1% of volume changes a by 0.32% and c by 0.35%.", "The integral of the spin density's size, which is 1.18 μB per atom, changes by −1.54% when squeezed and by +1.54% when stretched, so d ln m/d ln V is 0.77. The net moment changes by −0.166 and +0.166 μB per formula unit."]}, "run_times": {"this_property": ["r²SCAN relaxation in a fixed cell, 7 runs (12 atoms, 588 k-points, spin-polarised): from 11 s (1 step) to 42 s (3 steps) on 16 vCPUs, summing to 3.3 min."]}}